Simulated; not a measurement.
{"formula": "Cu2O", "space_group": "Pn-3m", "property": "a dopant's or impurity's charge states, levels and formation energy", "of": {"defect": "Gd on Cu's site"}, "series": ["Guests on Cu's site in Cu2O (Pn-3m)", "Gd on Cu's site in different crystals"], "results": {"r²SCAN": {"method": {"name": "r²SCAN supercell at one k-point, searched from several starting structures in PBEsol, corrected for its size, and set against HSE06's band edges, with the energies of the states that are stable or nearly so from a larger supercell of 120 atoms, with the 4f electrons of Gd held in the core, as many as Gd³⁺ has", "program": "VASP 6.6.1 for the supercells and the alignment of the band edges, and our DFT code for the host's permittivities, gap in HSE06 and competing phases, with our own scripts for the search, the relaxations and the size correction", "known_error": "As it's run here, against 16 measured levels of s and p elements on a site (12 in Si or Ge), this method was 0.09 eV off on average, or 7% of the gap (34% at worst), where guessing mid-gap is 31% off. That passed our mark. It gave no value for 2 more. The tests of the method as it's run here weren't blind: the calculation, and our rules for which values count, were refined after results on those cases had been seen, though nothing was fitted to them. Any level at which the 4f shell of Gd gains or loses an electron is missing, and so is any charge that needs one. Formation energies were checked only for 8 interstitial 3d metals in Si, and were 0.43 eV (16%) from measured ones on average, and mostly too low.", "formation_energies": "They are VASP's, all raised by 0.29 eV, which is our DFT code's difference from it on single points at a charge of +2, each with its own elements. That is because VASP's PAW files here are lighter."}, "values": {"host_band_gap_in_HSE06_eV": 2.03, "stable_charges": [2, 1], "further_charges_may_be_stable": true, "transition_levels": [{"charges": "+2/+1", "above_valence_band_eV": null, "below_conduction_band_eV": null}], "formation_energy_with_fermi_level_at_valence_band_top_eV": {"+2": 1.84, "+1": null}, "formation_energy_with_fermi_level_in_mid_gap_eV": 3.87, "growth_for_these_energies": {"favours_the_defect": "most", "chemical_potentials_from_elements_at_0_K_eV": {"Gd": -7.02, "Cu": 0.0}, "in_equilibrium_with": ["the phases into which the crystal would decompose, in its place", "elemental Cu", "solid CuO from the Materials Project", "solid Gd₂O₃ from the Materials Project"]}}, "bader_charges": {"method": "Bader's partition of r²SCAN's density in our DFT code, on VASP's structures and spins, in units of e. They are usually much smaller than formal charges.", "by_the_cell's_charge": {"+2": {"guest": 2.03, "atom_that_it_replaces": 0.57, "nearest_neighbours": [{"element": "O", "count": 4, "mean_charge": -1.2, "in_the_perfect_crystal": -1.15}]}}}, "second_code": {"method": "Our DFT code repeated the stable states in r²SCAN as single points on VASP's structures and spins, with its own PAW files and its own energies of the elements. It then searched each for a lower electronic state, with the spin free and the atoms held. The structures, the band edges, any change in a larger supercell and any hydrogen-like estimate are taken from the first calculation, so those aren't checked.", "formation_energy_from_the_elements_in_mid_gap": {"VASP_eV": -3.44, "dft_eV": -3.15, "difference_as_percent": 8.6}, "search_by_charge": {"+2": "It found no state more than 0.05 eV lower."}}}, "HSE06": {"method": {"name": "HSE06 supercell at one k-point, with the atoms relaxed from where r²SCAN left them after a search in PBEsol, and corrected for its size, with r²SCAN's changes of energy in a larger supercell of 120 atoms, with the 4f electrons of Gd held in the core, as many as Gd³⁺ has", "program": "Our DFT code, after the semilocal runs in VASP 6.6.1, with our own scripts for the search, the relaxations and the size correction", "known_error": "As it's run here, against 18 measured levels of s and p elements on a site (13 in Si or Ge), this method was 0.08 eV off on average, or 9% of the gap (36% at worst), and mostly too high, where guessing mid-gap is 32% off. That passed our mark. The tests of the method as it's run here weren't blind: the calculation, and our rules for which values count, were refined after results on those cases had been seen, though nothing was fitted to them. Any level at which the 4f shell of Gd gains or loses an electron is missing, and so is any charge that needs one."}, "values": {"host_band_gap_eV": 2.03, "stable_charges": [2, 1, 0], "further_charges_may_be_stable": true, "transition_levels": [{"charges": "+2/+1", "above_valence_band_eV": 1.34, "below_conduction_band_eV": 0.7, "doubt": "One of its states may have a widely spread carrier, so it is less sure"}, {"charges": "+1/0", "above_valence_band_eV": null, "below_conduction_band_eV": null}]}}, "DD-RSH-CAM": {"method": {"name": "DD-RSH-CAM supercell at one k-point, with the atoms relaxed from where r²SCAN left them after a search in PBEsol, and corrected for its size, with r²SCAN's changes of energy in a larger supercell of 120 atoms, with the 4f electrons of Gd held in the core, as many as Gd³⁺ has", "program": "Our DFT code, after the semilocal runs in VASP 6.6.1, with our own scripts for the search, the relaxations and the size correction", "known_error": "As it's run here, against 16 measured levels of s and p elements on a site (13 in Si or Ge), this method was 0.10 eV off on average, or 10% of the gap (42% at worst), and mostly too high, where guessing mid-gap is 31% off. That passed our mark. It gave no value for 2 more. The tests of the method as it's run here weren't blind: the calculation, and our rules for which values count, were refined after results on those cases had been seen, though nothing was fitted to them. Any level at which the 4f shell of Gd gains or loses an electron is missing, and so is any charge that needs one."}, "values": {"stable_charges": null, "transition_levels": null}}}, "agreement": "The functionals r²SCAN and HSE06 agree that this defect can turn positive (a donor level), but not on its charges: in r²SCAN it is stable at a charge of +2 and +1; in HSE06 at +2, +1 and 0. A level counts here however deep it is, and needn't dope the crystal. In r²SCAN a state at a disputed charge isn't counted, so that difference may not be real. Further charges may be stable in each. The defect has no settled list of charges in DD-RSH-CAM. No level has a value in two of them. Levels that aren't settled in r²SCAN, HSE06 and DD-RSH-CAM are left out of this comparison, and may differ more. These results aren't independent: the hybrids start from r²SCAN's structures and spins, or from each other's, and try no other charge, and r²SCAN takes HSE06's band edges.", "formation_energy_from_the_elements_in_mid_gap": {"about": "The guest comes from its element at 0 K, and any atom that it replaces returns to its own, so no compound limits their chemical potentials. The Fermi level is in the middle of HSE06's gap, and each method has its own lowest charge there. The elements have r²SCAN's structures and magnetic orders in each method, but for weak moments and moves worth under 0.05 eV, and any change that r²SCAN found in a larger supercell is added in each. Unless it's noted otherwise, the r²SCAN and rev-vdW-DF2 values are VASP's, shifted by our DFT code's difference from it on single points in r²SCAN. The HSE06 value comes from the same code and supercells as its levels, with no dispersion forces. The rev-vdW-DF2 value comes from single points in VASP on r²SCAN's structures and spins, at each charge within 0.5 eV of the lowest in r²SCAN. HSE06's and rev-vdW-DF2's formation energies haven't been checked against measurements. The shift of VASP's values is 0.29 eV upwards. The 4f electrons of Gd are held in the core, in the metal too, which may move all these values alike by some tenths of an eV.", "r²SCAN": {"program": "VASP, shifted towards our DFT code", "charge": 2, "energy_eV": -3.15}, "HSE06": {"program": "our DFT code", "charge": 2, "energy_eV": -2.3, "by_charge_with_fermi_level_at_valence_band_top_eV": {"+2": -4.33, "+1": -2.99}}, "rev-vdW-DF2": {"program": "VASP, shifted towards our DFT code", "charge": 2, "energy_eV": -2.82}, "agreement": {"on_the_sign": "they agree", "spread_eV": 0.85, "spread_as_percent_of_the_mean_size": 31}}, "explaining_quantities": {"about": "These are for the first supercell, and the charges that came out stable, except those whose energy is only an estimate. Each functional relaxes from the last one's structure, and stops once it's predicted to gain under 8 meV more (16 in r²SCAN, after its first step), so distances may be a few hundredths of an Å off its own minimum, or still the last one's. One k-point can split bonds that should be equal, by as much as 6% for a soft centre in a narrow gap, and so a splitting of that size doesn't show a real distortion. A guest's move off its site may be false too. Orbitals are Kohn–Sham ones at the supercell's one k-point, which misses the band edges, and count from that functional's own valence-band top with no correction for the cell's charge, so they aren't transition levels. The nearest atoms needn't all be bonded.", "host_band_edges_on_r²SCAN's_structure_with_the_mean_potentials_aligned": {"r²SCAN": {"valence_band_top_eV": 0.0, "conduction_band_bottom_eV": 0.79}, "HSE06": {"valence_band_top_eV": -0.82, "conduction_band_bottom_eV": 1.21}}, "host_static_permittivity_in_r²SCAN_principal_values": [9.2, 9.2, 9.2], "r²SCAN": {"moments_and_shares": "within VASP's atomic spheres", "nearest_atoms_of_the_replaced_atom_Å": {"O": [1.84, 1.84]}, "by_charge": {"+2": {"nearest_atoms_Å": {"O": [2.17, 2.17, 2.32, 2.33]}, "guest_off_its_site_Å": 1.06, "largest_move_of_a_host_atom_Å": 0.96, "the_cell's_moment_μB": 0, "highest_filled_orbital": {"eV": -0.19, "percent_on_the_guest": 0}, "lowest_empty_orbital": {"eV": 0.89, "percent_on_the_guest": 4}}}}, "HSE06": {"moments_and_shares": "Hirshfeld's and Voronoi's, in our DFT code", "nearest_atoms_of_the_replaced_atom_Å": {"O": [1.84, 1.84]}, "by_charge": {"+2": {"nearest_atoms_Å": {"O": [2.17, 2.17, 2.35, 2.36]}, "guest_off_its_site_Å": 1.06, "largest_move_of_a_host_atom_Å": 0.92, "the_cell's_moment_μB": 0, "highest_filled_orbital": {"eV": -0.17, "percent_on_the_guest": 0}, "lowest_empty_orbital": {"eV": 2.07, "percent_on_the_guest": 4}}, "+1": {"nearest_atoms_Å": {"O": [2.17, 2.18, 2.31, 2.32]}, "guest_off_its_site_Å": 1.1, "largest_move_of_a_host_atom_Å": 0.92, "the_cell's_moment_μB": 1, "moment_on_the_guest_μB": 0.04, "highest_filled_orbital": {"eV": 1.48, "percent_on_the_guest": 3}, "lowest_empty_orbital": {"eV": 2.15, "percent_on_the_guest": 3}}}}, "DD-RSH-CAM": {"moments_and_shares": "Hirshfeld's and Voronoi's, in our DFT code", "nearest_atoms_of_the_replaced_atom_Å": {"O": [1.84, 1.84]}, "by_charge": {"+2": {"is_settled": false, "nearest_atoms_Å": {"O": [2.17, 2.18, 2.33, 2.34]}, "guest_off_its_site_Å": 1.09, "largest_move_of_a_host_atom_Å": 0.93, "the_cell's_moment_μB": 0, "highest_filled_orbital": {"eV": -0.08, "percent_on_the_guest": 0}, "lowest_empty_orbital": {"eV": 2.46, "percent_on_the_guest": 4}}, "+1": {"is_settled": false, "nearest_atoms_Å": {"O": [2.18, 2.19, 2.28, 2.29]}, "guest_off_its_site_Å": 1.1, "largest_move_of_a_host_atom_Å": 0.89, "the_cell's_moment_μB": 1, "moment_on_the_guest_μB": 0.02, "highest_filled_orbital": {"eV": 1.67, "percent_on_the_guest": 2}, "lowest_empty_orbital": {"eV": 3.06, "percent_on_the_guest": 4}}}}}, "structure": {"host": {"relaxed_in": "r²SCAN", "relaxed_by": "our DFT code", "origin_choice": 2, "cell": {"a": 4.247}, "sites": [["Cu", "4b", 0, 0, 0], ["O", "2a", 0.25, 0.25, 0.25]], "starting_structure": "a measured one from the Crystallography Open Database"}, "defect_in_r²SCAN": {"supercell_vectors_Å": [[0.0, -4.247, -8.493], [-8.493, 0.0, 4.247], [-4.247, 8.493, 0.0]], "the_16_nearest_atoms_from_the_guest_by_charge_Å": {"+2": [["O", 1.08, 1.82, 0.46], ["O", -1.11, -0.38, -1.83], ["O", 0.98, -2.09, 0.25], ["O", -0.97, -0.27, 2.1], ["Cu", -0.02, -2.08, 2.02], ["Cu", 2.42, -1.47, -0.8], ["Cu", -2.38, 0.86, 1.51], ["Cu", -2.35, -1.5, -0.97], ["Cu", 2.34, 0.96, 1.54], ["Cu", -0.09, -1.43, -2.96], ["Cu", -0.01, 3.0, 1.37], ["Cu", -0.01, -3.39, -0.69], ["Cu", 0.0, 0.68, 3.4], ["Cu", 2.08, 2.9, -0.62], ["Cu", -2.14, 0.71, -2.87], ["Cu", 2.11, 0.74, -2.93]]}}}, "notes": {"on all the methods": ["Charges from +2 to 0 were calculated, in a supercell of 54 atoms whose images lie 9.5 Å apart. There, at one mean-value k-point, away from Γ, VASP relaxed 29 defect structures with PBEsol, and then, with r²SCAN, the best at each charge that the defect held. A relaxation stops, often at its first step in the second functional, once it is predicted to gain under 4 meV more in the first or 8 meV in the second (16 after its first step), and that gain is counted. One that runs out of steps may have up to 50 meV left. The size correction (after Kumagai and Oba) uses a static permittivity of 9.2. Of the structures in PBEsol, 16 began from random distortions, at charges of +2 and +1, and twelve of these came to no usable end. Where PBEsol left other forms near the best there, the lowest few were relaxed in r²SCAN too. Last, two in PBEsol began from the best structure of a nearby charge. That stage found no clearly lower state that is counted.", "Every value leaves out spin–orbit coupling, which in r²SCAN narrows the host's gap by 0.09 eV (11%).", "The host was relaxed with its symmetry kept. On a coarser k-mesh that both codes took, VASP's gap with the supercell's PAW files differs from our DFT code's in HSE06 by +0.007 eV (+0.4%), and in DD-RSH-CAM by +0.018 eV (+0.8%).", "DD-RSH-CAM's share of exact exchange comes from the electronic permittivity in r²SCAN, and wasn't made self-consistent. Fitted to the screening in the random-phase approximation on r²SCAN's bands, its inverse range is 1.37 Å⁻¹.", "The search can still miss a lower structure. In 91 settled defects of a random sample, twelve further random starting structures at each charge that they held lowered the least energy at some Fermi level by over 0.1 eV in 11, in r²SCAN's first supercell. The median of those falls was 0.4 eV (17% of the gap), and the largest 1.9 eV. Counting unstable charges too, 27 of 424 states fell by over 0.1 eV. This record's values include no such further random structures.", "To scale any error here, 0.1 eV is 4.9% of this crystal's gap in HSE06. The tests and other runs of ours that the methods' notes cite mostly used earlier builds of the programs."], "on r²SCAN": ["Aligned by the mean electrostatic potential, HSE06's valence-band top lies 0.82 eV below r²SCAN's, and its conduction-band bottom 0.42 eV above r²SCAN's, whose gap is 0.79 eV with the supercell's settings. Unless it is said below, a deep level stays put while those edges move, so its depth changes by that edge's shift.", "With r²SCAN, VASP also relaxed the states that are stable or nearly so in a larger supercell, of 120 atoms whose images lie 12.7 Å apart, and corrected them likewise. That changed their energies by +0.03 eV at +2. The results include those changes, while the structures are the first cell's. Any other charge takes the change of the nearest one that was repeated. Counting from the valence-band top, the first cell alone gave (+2/+1) not settled; (+1/0) not settled.", "The level (+2/+1) isn't settled: at a charge of +1, no state was found that holds its electron, but with a calculated band mass of 0.92 free-electron masses that would be bound too tightly for a hydrogen-like model. It isn't known whether the defect can turn negative.", "At a charge of +2, it has 4 O at 2.17 to 2.33 Å, where Cu had 2 O at 1.84 Å, and lies 1.1 Å off the site, and one Cu atom has moved 1.0 Å away from the defect's site.", "These energies put the crystal 34 meV per atom above its competing phases of other formulas, so it is taken as level with them, which narrows the chemical potentials' range or fixes them.", "The 4f electrons of Gd are held in the core, so any band edge, level or trapping that they would bring is left out.", "These further numbers aren't settled. By r²SCAN's own states, at +2, +1 and 0, (+2/+1) lies 0.20 eV inside the conduction band, and (+1/0) lies 0.48 eV inside the conduction band. A carrier in a wide orbital is counted from its band edge there, and moves with it from r²SCAN to HSE06. The energy of so spread an electron depends on the cell. At its one k-point, the perfect crystal's lowest empty level lies 0.35 eV above the conduction-band bottom.", "Whether a charge more negative than +1 is stable isn't known, since that turns on an energy that this method can't give.", "These numbers aren't settled, and are only for information. With the Fermi level at the valence-band top, the formation energy came out at 3.62 eV or less at a charge of +1 and 5.50 eV or less at 0. A bound isn't a run's energy, but that of the next charge with a weakly bound carrier added.", "O₂ is taken as no richer than at 1000 K and 1 bar, and all else is at 0 K.", "The supercell's shape and volume were held, and the strain around this Gd reaches its images, so the formation energies may be too high or too low.", "The chemical potentials rest on energies at 0 K in r²SCAN, by our DFT code, of the elements, the host and any competing phases, each relaxed within its symmetry and searched for lower magnetic states in small cells. Those phases were picked from lists of known and predicted crystals by earlier calculations and learned potentials' estimates, so one may have been missed. Unmeasured cells that seem to be only the host with a little of the guest weren't counted.", "In our DFT code's runs too the 4f electrons of Gd were held in the core, which can put a potential that is counted from the metal some tenths of an eV off.", "Only the nearest neighbours are listed, so longer bonds may be left out."], "on HSE06": ["Our DFT code then relaxed the perfect cell and four of the defect's structures in HSE06, on the same lattice. The perfect cell's atoms moved by up to 0.01 Å, which gained 0.01 eV, and the defect's structures were given the same moves beforehand. The valence-band top is the perfect cell's highest level, moved by HSE06's step from its k-point to the true top, and the gap of 2.0 eV is HSE06's by our DFT code.", "A carrier is widely spread in the hybrid. Such an electron's level is less sure.", "At each structure's end our DFT code searched for a lower electronic state, with the net spin free. The atoms were held in that search, so it can miss a state that is lower only once they have moved. For the states that count it found none more than 0.03 eV lower.", "With r²SCAN, VASP also relaxed the states that are stable or nearly so in a larger supercell, of 120 atoms whose images lie 12.7 Å apart, and corrected them likewise. That changed their energies by +0.03 eV at +2. HSE06 wasn't run in that cell, and its energies at those charges are given the same changes. Any other charge takes the change of the nearest one that was repeated.", "As the Fermi level rises through the gap, the defect's charge goes from +2 to +1, then 0. (+2/+1) lies 1.34 eV above the valence-band top and 0.70 eV below the conduction-band bottom. (+1/0) isn't settled: at a charge of 0, a further electron may well be held like the one before it, but this method can't show by how much. It isn't known whether the defect can turn negative.", "Counting from the valence-band top, the study from r²SCAN's energies, in the same gap, has (+2/+1) not settled; (+1/0) not settled. Not all of that study's levels are settled.", "At a charge of +2, it has 4 O at 2.17 to 2.36 Å, where Cu had 2 O at 1.84 Å, and lies 1.1 Å off the site, and one Cu atom has moved 0.9 Å away from the defect's site. At a charge of +1, with one unpaired electron and 48% of the atoms' spin on six Cu, it has 4 O at 2.17 to 2.32 Å, where Cu had 2 O at 1.84 Å, and lies 1.1 Å off the site, and one Cu atom has moved 0.9 Å away from the defect's site.", "At a charge of 0 it can rearrange, but the best such structure that was found misses being stable by 0.57 eV where it comes nearest: it has 2 O at 2.19 Å, where Cu had 2 O at 1.84 Å.", "The defect's own relaxation in HSE06 gained 0.07 eV at +2, 0.09 eV at +1 and 0.04 eV at 0. At a charge of +1 a carrier has a wide orbital, which in so small a cell gains up to 0.19 eV too much by exchange with itself, so it may be bound that much less.", "The following capture's numbers are only for information, and aren't settled, since a carrier has a wide orbital, which so small a cell confines. At a charge of +1 the defect can capture a hole from the valence-band top, which frees 1.34 eV. The atoms then move, by 1.5 amu^½ Å in mass-weighted distance, and give 0.07 eV to phonons, so the emission peaks at 1.26 eV. They relax too little within the cell for the phonons' energy to be told from noise, but by a classical estimate the band is 0.15 eV wide at half its height at 300 K. As it came, that energy is 48 meV, for a Huang–Rhys factor of 1.5, which is only for information. The two states' parabolas cross 5.3 eV up, which is the classical barrier to capture without light. Any error in HSE06's gap passes into these energies.", "The 4f electrons of Gd are held in the core, so any band edge, level or trapping that they would bring is left out.", "These further numbers aren't settled. By HSE06's own states, at +2, +1 and 0, (+1/0) lies 0.42 eV inside the conduction band. The energy of so spread an electron depends on the cell. At its one k-point, the perfect crystal's lowest empty level lies 0.37 eV above the conduction-band bottom, and the electron gains up to 0.19 eV by exchange with itself.", "Only the nearest neighbours are listed, so longer bonds may be left out."], "on DD-RSH-CAM": ["Our DFT code then relaxed the perfect cell and four of the defect's structures in DD-RSH-CAM, on the same lattice. The perfect cell's atoms moved by up to 0.01 Å, which gained 0.01 eV, and the defect's structures were given the same moves beforehand. The valence-band top is the perfect cell's highest level, moved by DD-RSH-CAM's step from its k-point to the true top, and the gap of 2.3 eV is DD-RSH-CAM's by our DFT code. DD-RSH-CAM's share of exact exchange falls from 100% at short range to 12% at long range, which is the inverse of the crystal's electronic permittivity, and is half way between at 0.3 Å. In our tests DD-RSH-CAM gives Cu₂O its measured gap, but makes those of CuCl, CuBr and CuI 0.5 to 0.8 eV too wide.", "At each structure's end our DFT code searched for a lower electronic state, with the net spin held, since that search didn't finish in the perfect cell. The atoms were held in that search, so it can miss a state that is lower only once they have moved. For the states that count it found none more than 0.03 eV lower.", "With r²SCAN, VASP also relaxed the states that are stable or nearly so in a larger supercell, of 120 atoms whose images lie 12.7 Å apart, and corrected them likewise. That changed their energies by +0.03 eV at +2. DD-RSH-CAM wasn't run in that cell, and its energies at those charges are given the same changes. Any other charge takes the change of the nearest one that was repeated.", "Its levels in DD-RSH-CAM aren't settled, since at a charge of +1 a carrier has a wide orbital, which in so small a cell gains up to 0.3 eV too much by exchange with itself.", "Counting from the valence-band top, the study from r²SCAN's energies, in HSE06's gap of 2.0 eV, has (+2/+1) not settled; (+1/0) not settled. Not all of that study's levels are settled.", "These further numbers aren't settled. By DD-RSH-CAM's own states, at +2, +1 and 0, (+2/+1) lies 1.16 eV below the conduction-band bottom. The energy of so spread an electron depends on the cell. At its one k-point, the perfect crystal's lowest empty level lies 0.43 eV above the conduction-band bottom, and the electron gains up to 0.25 eV by exchange with itself."]}, "run_times": ["HSE06 single point, with a search for lower states, in our DFT code, 2 runs (54 atoms): 114 to 329 s each on 8 vCPUs (AMD EPYC).", "HSE06 relaxation, with a search for lower states, in our DFT code, 5 runs (54 atoms): 165 to 4,178 s each on 8 vCPUs (AMD EPYC, Intel Xeon).", "HSE06 band edges of the host in our DFT code (6 atoms): 7 s on 16 vCPUs (AMD EPYC).", "DD-RSH-CAM single point, with a search for lower states, in our DFT code (54 atoms): 2,139 s on 8 vCPUs (AMD EPYC).", "DD-RSH-CAM relaxation, with a search for lower states, in our DFT code, 5 runs (54 atoms): 234 to 7,914 s each on 8 vCPUs (AMD EPYC, Intel Xeon).", "DD-RSH-CAM band edges of the host in our DFT code (6 atoms): 8 s on 16 vCPUs (AMD EPYC).", "HSE06 single point of a reference in our DFT code, 2 runs (1 to 2 atoms): 27 to 38 s each on 8 vCPUs (AMD EPYC).", "r²SCAN single point, with a search for lower states, in our DFT code, 2 runs (54 atoms): 37 to 105 s each on 8 vCPUs (AMD EPYC, Intel Xeon).", "r²SCAN single point of a reference in our DFT code, 2 runs (1 to 2 atoms): 4 to 6 s each on 8 vCPUs (AMD EPYC)."]}